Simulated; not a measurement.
{"formula": "Y2MgRu", "space_group": "P4/mmm", "property": "electric field gradients and quadrupole couplings", "method": {"name": "r²SCAN", "program": "dft", "known_error": "In our tests on 74 crystals, 83 quadrupole couplings of various elements lay typically 10% from the measured ones, and within 25% four times in five, though small ones can be far off."}, "notes": ["The gradients are for atoms at rest. Vzz is the tensor's principal value of largest size. A coupling is the size of eQVzz/h, for the isotope's tabulated quadrupole moment Q (Stone, IAEA, INDC(NDS)-0833, 2021)."], "caution": "Some of these results are doubtful; see the notes after them.", "values": {"sites": {"Y": {"Vzz_1e21_V_per_m2": 1.22, "asymmetry": 0.0}, "Mg": {"Vzz_1e21_V_per_m2": -0.17, "asymmetry": 0.0, "Vzz_axis": "along c", "isotope": "25Mg", "quadrupole_coupling_size_MHz": 0.82, "highest_NQR_line_MHz": 0.246}, "Ru": {"Vzz_1e21_V_per_m2": 3.8, "asymmetry": 0.0, "isotope": "101Ru", "quadrupole_coupling_size_MHz": 42.3, "highest_NQR_line_MHz": 12.7}}}, "structure": {"cell": {"a": 3.44, "c": 8.188}, "sites": [["Y", "2g", 0, 0, 0.3], ["Mg", "1c", 0.5, 0.5, 0], ["Ru", "1d", 0.5, 0.5, 0.5]], "relaxed_in": "r²SCAN", "starting_structure": "a calculated one from the Open Quantum Materials Database"}, "ground_state": {"method": "r²SCAN", "program": "dft", "energy_above_hull_meV_per_atom": 0, "magnetic_order": "none"}, "notes_on_the_results": {"notes": ["At Y and Ru, a coarser mesh of k-points may change the gradient by up to a quarter, or by 0.04 × 10²¹ V/m² where it is small."]}, "run_times": {"this_property": ["r²SCAN single point with electric field gradients (4 atoms, 10,368 k-points): 14 s on 16 vCPUs (AMD EPYC).", "r²SCAN single point with electric field gradients (4 atoms, 4,046 k-points): 19 s on 4 vCPUs (AMD EPYC).", "Together these used 5.0 vCPU-minutes."]}}